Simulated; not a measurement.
{"material": "C2/m NbTe₂(20-1) on Fm-3m Cu(111)", "family": "joints between two conductors", "design": {"substrate": "Cu", "film": "NbTe2", "fit": 1}, "method": "One abrupt interface between two stoichiometric slabs in vacuum, at 0 K, with the film strained to the substrate. Indices are on the axes of each space group's standard setting. Each crystal was relaxed beforehand in r²SCAN+rVV10 in VASP. The learned potential PET-MAD ranked its faces and endings, and with D3 chose the arrangement, and but for magnetic metals and some other magnets set the film's thinning and inner displacements and each slab's far face, which DFT holds as they are. r²SCAN+rVV10 in our DFT code (PAW, 480 eV, dipole correction) relaxed up to 6 Å on each side of the interface, and the same atoms of each slab alone, for up to three pairs of endings. The values are those of the pair with the highest work of separation less the cost of its two cuts, which is the potential's less what the bare slabs gain in DFT.", "check_against_measurements": {"summary": "The works were compared with published values for 30 pairs. The 6 pairs of solid elements, whose values rest on estimated surface energies, were 0.27 J/m² off (root mean square), but the 24 of a metal on a carbide, nitride or boride, mostly measured as liquid drops and then raised by 28% (the median by which the solid metals' calculated surface energies exceed their liquids' measured surface tensions), were 1.3 J/m² too high on average, and their differences hardly beat predicting none (1.15 against 1.26 J/m²). The work functions of 41 faces, nearly all of elements, were 0.31 eV off, and 0.11 eV too low on average. Works between other compounds, and the distance, are unchecked. About a fifth of the library was added after this comparison: most of its magnets, ordered alloys and semimetals, every crystal of over 24 atoms, and those with Pr, Nd or a noble gas.", "properties": {"work of separation": {"bar": "missed, with an error in a change of 1.18 J/m², against a bar of 0.45 and 1.44 for predicting no change", "least_change_taken_as_resolved": "1.45 J/m²"}, "contact potential": {"bar": "missed, with an error in a change of 0.41 eV, against a bar of 0.30 and 0.82 for predicting no change", "least_change_taken_as_resolved": "0.45 eV"}}}, "warnings": ["Nothing tests how far the two crystals would react in time, or whether this interface could be grown. Other faces, endings or oxygen contents can give very different values."], "substrate": {"formula": "Cu", "space_group": "Fm-3m", "lattice_lengths_A": [3.569, 3.569, 3.569], "face": "(111)", "cells_in_the_ending": 1, "outer_planes_before_relaxing": "Cu, Cu at 2.1 Å", "bare_work_function_eV": 4.91}, "film": {"formula": "NbTe2", "space_group": "C2/m", "lattice_lengths_A": [14.805, 3.678, 9.427], "face": "(20-1)", "cells_in_the_ending": 1, "outer_planes_before_relaxing": "Te₂, Te at 0.6 Å, Nb₃ at 2.0 Å", "on_the_relaxed_bare_face": "each element's outermost atom lies at a depth of 0.0 Å for Te and 1.9 Å for Nb", "note": "The lattice lengths are the unstrained crystal's, and the bare levels the strained film's.", "bare_work_function_eV": 5.07}, "fit": "3 cells of NbTe₂(20-1) on 19 of Cu(111), with [1-32] along [2-53], in 104.8 Å² and 168 atoms; the film is strained by −0.3% and −2.1% in the plane and +1.0% along its normal", "values": {"work_of_separation_J_per_m2": 1.29, "shortest_distance_across_A": 2.55, "contact_potential_eV": 0.17}, "standard_errors": {}, "definitions": {"work_of_separation_J_per_m2": "The energy to part the interface into two relaxed slabs, with the film still strained.", "shortest_distance_across_A": "The shortest distance between an atom of the substrate and one of the film.", "contact_potential_eV": "The film's work function less the substrate's, on the bare faces that join."}, "search": ["the learned potential PET-MAD, with D3's dispersion, relaxed 32 placings, and has a work of separation of 1.55 J/m² for this one", "NbTe₂ ends, before relaxing and in one cell of its face, in Te₂, Te at 0.6 Å, Nb₃ at 2.0 Å"], "other_endings": [], "bonding": "shortest distance across 2.55 Å (Te–Cu, the film's atom first); contacts within 1.17 times their covalent radii and 0.7 Å of both atoms' shortest: Te–Cu 18.1 per nm² at 2.55–3.16 Å", "structure": {"cell_A": [[-1.262, -10.929, 0.0], [8.834, -6.557, 0.0], [0.0, 0.0, 38.4]], "symbols": "Cu Cu Cu Cu Cu Cu Cu Cu Cu Cu Cu Cu Cu Cu Cu Cu Cu Cu Cu Cu Cu Cu Cu Cu Cu Cu Cu Cu Cu Cu Cu Cu Cu Cu Cu Cu Cu Cu Cu Cu Cu Cu Cu Cu Cu Cu Cu Cu Cu Cu Cu Cu Cu Cu Cu Cu Cu Cu Cu Cu Cu Cu Cu Cu Cu Cu Cu Cu Cu Cu Cu Cu Cu Cu Cu Cu Cu Cu Cu Cu Cu Cu Cu Cu Cu Cu Cu Cu Cu Cu Cu Cu Cu Cu Cu Cu Cu Cu Cu Cu Cu Cu Cu Cu Cu Cu Cu Cu Cu Cu Cu Cu Cu Cu Te Te Te Nb Nb Nb Te Te Te Te Te Te Nb Nb Nb Te Te Te Te Te Te Nb Nb Nb Te Te Te Te Te Te Nb Nb Nb Te Te Te Te Te Te Nb Nb Nb Te Te Te Te Te Te Nb Nb Nb Te Te Te", "substrate_atoms": 114, "positions_from_the_learned_potential_A": [[3.79, -12.39, 7.6], [2.52, -11.66, 9.63], [2.53, -13.11, 11.66], [3.79, -12.39, 13.7], [2.52, -11.66, 15.73], [2.53, -13.09, 17.81], [2.52, -10.21, 7.6], [1.26, -9.48, 9.63], [1.27, -10.93, 11.66], [2.54, -10.21, 13.68], [1.3, -9.47, 15.69], [1.26, -10.9, 17.75], [1.26, -8.02, 7.6], [-0.0, -7.29, 9.63], [0.0, -8.74, 11.66], [1.27, -8.02, 13.67], [0.01, -7.29, 15.67], [0.01, -8.74, 17.64], [7.57, -14.58, 7.6], [6.31, -13.85, 9.63], [6.31, -15.3, 11.66], [7.58, -14.58, 13.67], [6.31, -13.85, 15.67], [6.3, -15.28, 17.73], [6.31, -12.39, 7.6], [5.05, -11.66, 9.63], [5.05, -13.11, 11.66], [6.32, -12.38, 13.68], [5.07, -11.66, 15.71], [5.07, -13.12, 17.7], [5.05, -10.21, 7.6], [3.79, -9.48, 9.63], [3.79, -10.93, 11.66], [5.06, -10.2, 13.68], [3.81, -9.48, 15.71], [3.8, -10.94, 17.71], [3.79, -8.02, 7.6], [2.52, -7.29, 9.63], [2.53, -8.74, 11.66], [3.8, -8.01, 13.7], [2.54, -7.28, 15.69], [2.54, -8.73, 17.72], [2.52, -5.83, 7.6], [1.26, -5.11, 9.63], [1.27, -6.56, 11.66], [2.53, -5.82, 13.69], [1.28, -5.07, 15.7], [1.28, -6.56, 17.65], [1.26, -3.65, 7.6], [-0.0, -2.92, 9.63], [0.0, -4.37, 11.66], [1.27, -3.62, 13.71], [0.02, -2.89, 15.78], [0.03, -4.37, 17.75], [0.0, -5.83, 7.6], [7.57, -11.66, 9.63], [7.58, -13.11, 11.66], [0.01, -5.82, 13.68], [7.6, -11.65, 15.7], [7.58, -13.11, 17.66], [7.57, -10.21, 7.6], [6.31, -9.48, 9.63], [6.31, -10.93, 11.66], [7.59, -10.18, 13.7], [6.32, -9.45, 15.71], [6.33, -10.92, 17.69], [6.31, -8.02, 7.6], [5.05, -7.29, 9.63], [5.05, -8.74, 11.66], [6.32, -8.0, 13.7], [5.08, -7.27, 15.74], [5.06, -8.74, 17.73], [5.05, -5.83, 7.6], [3.79, -5.11, 9.63], [3.79, -6.56, 11.66], [5.04, -5.82, 13.71], [3.78, -5.09, 15.77], [3.82, -6.55, 17.73], [3.79, -3.65, 7.6], [2.52, -2.92, 9.63], [2.53, -4.37, 11.66], [3.77, -3.63, 13.73], [2.51, -2.9, 15.81], [2.54, -4.36, 17.83], [1.26, -12.39, 7.6], [-0.0, -11.66, 9.63], [1.27, -2.18, 11.66], [1.25, -12.38, 13.72], [-0.01, -11.66, 15.79], [1.27, -2.16, 17.93], [0.0, -10.21, 7.6], [7.57, -16.03, 9.63], [-1.26, -10.93, 11.66], [0.0, -10.21, 13.71], [7.56, -16.04, 15.72], [8.81, -6.55, 17.82], [0.0, -1.46, 7.6], [7.57, -7.29, 9.63], [7.58, -8.74, 11.66], [0.0, -1.44, 13.72], [7.57, -7.28, 15.77], [7.58, -8.75, 17.8], [7.57, -5.83, 7.6], [6.31, -5.11, 9.63], [6.31, -6.56, 11.66], [7.56, -5.83, 13.72], [6.28, -5.09, 15.79], [6.35, -6.54, 17.87], [5.05, -14.58, 7.6], [3.79, -13.85, 9.63], [5.05, -4.37, 11.66], [5.03, -14.58, 13.7], [3.78, -13.85, 15.76], [5.01, -4.36, 17.86], [2.64, -9.58, 30.8], [-0.64, -10.93, 30.76], [0.14, -3.73, 30.3], [1.55, -7.97, 28.87], [1.41, -11.24, 28.81], [8.41, -7.96, 28.75], [6.88, -10.02, 27.36], [0.5, -9.4, 26.88], [1.44, -1.98, 26.83], [0.11, -3.79, 23.91], [2.65, -9.51, 23.99], [-0.81, -11.06, 23.53], [7.72, -8.67, 22.08], [4.62, -9.74, 22.01], [1.52, -10.88, 22.02], [1.35, -2.06, 20.6], [6.75, -10.16, 20.13], [0.56, -9.32, 20.05], [-0.3, -7.39, 30.8], [5.24, -15.3, 30.76], [6.03, -8.1, 30.3], [7.44, -12.34, 28.87], [7.3, -15.62, 28.81], [5.47, -5.78, 28.75], [3.94, -7.83, 27.36], [6.39, -13.77, 26.88], [7.33, -6.35, 26.83], [5.9, -8.19, 24.03], [-0.24, -7.34, 23.96], [5.16, -15.47, 23.51], [4.88, -6.56, 22.05], [1.79, -7.65, 22.0], [7.51, -15.31, 21.96], [7.26, -6.42, 20.45], [3.83, -7.95, 20.02], [6.49, -13.7, 19.99], [5.58, -11.77, 30.8], [2.3, -13.12, 30.76], [3.08, -5.91, 30.3], [4.5, -10.16, 28.87], [4.35, -13.43, 28.81], [2.52, -3.59, 28.75], [1.0, -5.64, 27.36], [3.44, -11.58, 26.88], [4.38, -4.16, 26.83], [3.04, -6.03, 24.02], [5.69, -11.66, 23.89], [2.25, -13.24, 23.44], [2.07, -4.42, 22.07], [7.79, -12.11, 21.99], [4.72, -13.21, 21.98], [4.38, -4.24, 20.47], [0.96, -5.71, 20.04], [3.43, -11.57, 20.18]], "relaxed_positions_A": [[3.79, -12.39, 7.6], [2.52, -11.66, 9.63], [2.53, -13.11, 11.66], [3.8, -12.39, 13.71], [2.52, -11.67, 15.73], [2.52, -13.1, 17.8], [2.52, -10.21, 7.6], [1.26, -9.48, 9.63], [1.27, -10.93, 11.66], [2.55, -10.21, 13.69], [1.29, -9.48, 15.72], [1.26, -10.91, 17.77], [1.26, -8.02, 7.6], [-0.0, -7.29, 9.63], [0.0, -8.74, 11.66], [1.28, -8.02, 13.69], [0.01, -7.3, 15.72], [0.01, -8.75, 17.71], [7.57, -14.58, 7.6], [6.31, -13.85, 9.63], [6.31, -15.3, 11.66], [7.59, -14.58, 13.7], [6.32, -13.86, 15.71], [6.29, -15.29, 17.79], [6.31, -12.39, 7.6], [5.05, -11.66, 9.63], [5.05, -13.11, 11.66], [6.33, -12.39, 13.69], [5.08, -11.67, 15.74], [5.07, -13.12, 17.76], [5.05, -10.21, 7.6], [3.79, -9.48, 9.63], [3.79, -10.93, 11.66], [5.07, -10.21, 13.69], [3.81, -9.48, 15.73], [3.79, -10.94, 17.71], [3.79, -8.02, 7.6], [2.52, -7.29, 9.63], [2.53, -8.74, 11.66], [3.81, -8.01, 13.71], [2.54, -7.28, 15.73], [2.55, -8.74, 17.75], [2.52, -5.83, 7.6], [1.26, -5.11, 9.63], [1.27, -6.56, 11.66], [2.54, -5.82, 13.7], [1.28, -5.08, 15.73], [1.26, -6.54, 17.72], [1.26, -3.65, 7.6], [-0.0, -2.92, 9.63], [0.0, -4.37, 11.66], [1.27, -3.63, 13.72], [0.01, -2.9, 15.8], [0.02, -4.37, 17.78], [0.0, -5.83, 7.6], [7.57, -11.66, 9.63], [7.58, -13.11, 11.66], [0.02, -5.83, 13.7], [7.6, -11.66, 15.74], [7.57, -13.13, 17.74], [7.57, -10.21, 7.6], [6.31, -9.48, 9.63], [6.31, -10.93, 11.66], [7.6, -10.2, 13.72], [6.32, -9.46, 15.74], [6.33, -10.92, 17.75], [6.31, -8.02, 7.6], [5.05, -7.29, 9.63], [5.05, -8.74, 11.66], [6.33, -8.01, 13.71], [5.08, -7.27, 15.77], [5.06, -8.73, 17.76], [5.05, -5.83, 7.6], [3.79, -5.11, 9.63], [3.79, -6.56, 11.66], [5.06, -5.82, 13.72], [3.78, -5.1, 15.79], [3.8, -6.56, 17.78], [3.79, -3.65, 7.6], [2.52, -2.92, 9.63], [2.53, -4.37, 11.66], [3.79, -3.64, 13.74], [2.51, -2.91, 15.81], [2.53, -4.37, 17.85], [1.26, -12.39, 7.6], [-0.0, -11.66, 9.63], [1.27, -2.18, 11.66], [1.27, -12.39, 13.72], [-0.01, -11.66, 15.8], [1.27, -2.17, 17.94], [0.0, -10.21, 7.6], [7.57, -16.03, 9.63], [-1.26, -10.93, 11.66], [0.01, -10.21, 13.72], [7.56, -16.04, 15.76], [8.82, -6.56, 17.83], [0.0, -1.46, 7.6], [7.57, -7.29, 9.63], [7.58, -8.74, 11.66], [0.01, -1.45, 13.73], [7.57, -7.29, 15.8], [7.57, -8.75, 17.83], [7.57, -5.83, 7.6], [6.31, -5.11, 9.63], [6.31, -6.56, 11.66], [7.57, -5.83, 13.73], [6.29, -5.1, 15.83], [6.35, -6.55, 17.92], [5.05, -14.58, 7.6], [3.79, -13.85, 9.63], [5.05, -4.37, 11.66], [5.05, -14.58, 13.72], [3.79, -13.85, 15.79], [5.01, -4.36, 17.91], [2.73, -9.48, 30.88], [-0.56, -10.83, 30.85], [0.22, -3.63, 30.39], [1.64, -7.88, 28.95], [1.49, -11.15, 28.9], [8.5, -7.86, 28.83], [6.97, -9.92, 27.45], [0.58, -9.3, 26.96], [1.52, -1.88, 26.91], [0.07, -3.88, 24.11], [2.65, -9.56, 24.09], [-0.78, -11.14, 23.6], [7.81, -8.79, 22.21], [4.61, -9.81, 22.11], [1.59, -10.97, 22.08], [1.36, -2.08, 20.61], [6.76, -10.2, 20.23], [0.54, -9.37, 20.15], [-0.22, -7.3, 30.88], [5.33, -15.2, 30.85], [6.11, -8.0, 30.39], [7.53, -12.25, 28.95], [7.38, -15.52, 28.9], [5.55, -5.68, 28.83], [4.03, -7.73, 27.45], [6.47, -13.67, 26.96], [7.41, -6.25, 26.91], [5.92, -8.22, 24.11], [-0.27, -7.4, 24.07], [5.12, -15.51, 23.57], [4.86, -6.58, 22.18], [1.78, -7.7, 22.11], [7.51, -15.37, 22.07], [7.25, -6.47, 20.56], [3.83, -7.98, 20.12], [6.44, -13.74, 20.13], [5.67, -11.67, 30.88], [2.39, -13.02, 30.85], [3.17, -5.82, 30.39], [4.58, -10.06, 28.95], [4.44, -13.33, 28.9], [2.61, -3.49, 28.83], [1.08, -5.55, 27.45], [3.53, -11.48, 26.96], [4.47, -4.06, 26.91], [3.0, -6.06, 24.12], [5.63, -11.72, 24.0], [2.19, -13.32, 23.59], [1.97, -4.42, 22.2], [7.76, -12.15, 22.11], [4.56, -13.17, 22.06], [4.32, -4.27, 20.55], [0.92, -5.79, 20.16], [3.46, -11.54, 20.17]], "largest_force_eV_per_A": 0.076}, "run_times": ["structure search with the learned potential PET-MAD and D3 (168 atoms): 219 s on 16 vCPUs (AMD EPYC).", "r²SCAN+rVV10 relaxation of a slab in our DFT code, 3 runs (54 to 168 atoms): 103 to 1,128 s each on 16 vCPUs (AMD EPYC, Intel Xeon).", "r²SCAN+rVV10 single point of a slab in our DFT code (168 atoms): 329 s on 60 vCPUs (AMD EPYC).", "r²SCAN+rVV10 single point of a slab in our DFT code, 2 runs (54 to 114 atoms): 82 to 304 s each on 16 vCPUs (AMD EPYC)."]}